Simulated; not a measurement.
{"formula": "Tl2SbOF5", "space_group": "I4mm", "property": "relaxed structure and formation energy", "method": {"name": "r²SCAN+rVV10", "program": "our DFT code", "known_error": "On layered crystals in our tests, it missed measured formation enthalpies by 0.08 eV per atom and volumes by 1.9% on average; but in 131 F-rich crystals, r²SCAN+rVV10, mostly without a U, made every volume smaller than the measured one, by 6% on average. Its competing phases and elements may have used any of our builds. Put on one zero, their energies agreed within 0.13 meV per atom in nine of ten, but about one magnetic run in fifty ended in another state."}, "notes": ["A learned potential took the relaxation's first steps, and DFT finished it. No distortion of lower symmetry was looked for, except any that an order of spins or orbitals brings, so the crystal may be unstable against one.", "The values with spin–orbit coupling rest on a further run, with no atom moved. All the others leave it out. In our tests on six compounds, our DFT code and VASP differed by 0.01 eV per atom on average in the coupling's effect on the formation energy.", "The hull is built from a list of measured and predicted phases of these elements, in the same method. Most of those were relaxed by a learned potential and then loosely by DFT, which in a few left the potential's cell as it was.", "Without spin–orbit coupling, which lowers free atoms of Tl, Pb, Bi and Po, the cohesive energy is too high.", "A label such as F1 counts that element's sites, in the structure's order.", "The formation energy is relative to hcp Tl, rhombohedral Sb, O₂ molecules and F₂ molecules.", "Our list of phases has no other structure of this formula, so none was compared.", "The gap of a halide in r²SCAN+rVV10 is typically 25 to 35% too narrow, by our tests.", "With spin–orbit coupling a gap in r²SCAN+rVV10 is usually too narrow, so it needn't be nearer the real one than the gap without."], "structure": {"cell": {"a": 5.787, "c": 9.482}, "sites": [["Tl", "4b", 0, 0.5, 0], ["Sb", "2a", 0, 0, 0.2429], ["O", "2a", 0, 0, 0.0478], ["F", "2a", 0, 0, 0.4503], ["F", "8c", 0.2348, 0.2348, 0.2687]], "relaxed_in": "r²SCAN+rVV10", "before_relaxation": {"source": "a calculated one from the Alexandria database", "space_group": "I4mm", "cell": {"a": 6.005, "c": 9.875}, "sites": [["Tl", "4b", 0, 0.5, 0], ["Sb", "2a", 0, 0, 0.2462], ["O", "2a", 0, 0, 0.056], ["F", "2a", 0, 0, 0.4484], ["F", "8c", 0.2296, 0.2296, 0.2717]]}}, "values": {"formation_energy_eV_per_atom": -2.125, "energy_above_hull_meV_per_atom": 51, "cohesive_energy_eV_per_atom": 3.77, "band_gap_eV": 3.39, "gap_is_direct": true, "least_direct_gap_eV": 3.39, "density_g_per_cm3": 6.71, "volume_Å3_per_atom": 17.64, "magnetic_order": "none", "formation_energy_with_spin_orbit_eV_per_atom": -2.076, "band_gap_with_spin_orbit_eV": 3.25, "least_direct_gap_with_spin_orbit_eV": 3.25, "dimensions_of_bonding": 2, "is_polar": true, "nearest_neighbours_Å": {"Sb–O": 1.85, "Sb–F": 1.94, "Tl–O": 2.93}, "neighbours": {"Tl": "2 O at 2.93 Å (162° apart)", "Sb": "1 O at 1.85 Å and 5 F (4 at 1.94 and 1 at 1.97 Å) [SbOF₅ octahedron, angles 83 to 97°]", "O": "1 Sb at 1.85 Å and 4 Tl at 2.93 Å", "F1": "1 Sb at 1.97 Å", "F2": "1 Sb at 1.94 Å"}, "shortest_distances_of_other_pairs_Å": {"Tl–F": 2.93, "Tl–Sb": 3.7}, "lowest_mixture_of_other_formulas": [{"formula": "Tl2Sb2OF10", "space_group": "P2/c", "share_of_atoms": 0.667, "formation_energy_eV_per_atom": -2.396, "structure_is_by_analogy": true}, {"formula": "TlF", "space_group": "Pbcm", "share_of_atoms": 0.222, "formation_energy_eV_per_atom": -1.889, "structure_is_from": "the Materials Project"}, {"formula": "TlSbO3", "space_group": "R-3", "share_of_atoms": 0.111, "formation_energy_eV_per_atom": -1.429, "structure_is_from": "the Materials Project"}], "energy_above_that_mixture_meV_per_atom": 51}, "notes_on_the_results": {"notes": ["The strongest bonds, judged by their lengths, form layers, and the shortest contact between those is Tl–F at 2.93 Å. The longer bonds between the layers would make it count as three-dimensional if all were about 0.1 Å shorter, so calling it layered says little about how firmly the layers hold.", "No moments survive from a start with parallel spins.", "The band gap is direct, at the zone-boundary point k = (0.5, 0.5, 0). Here k is in the reciprocal axes of the conventional cell."]}, "run_times": {"relaxation_and_ground_state": ["The learned potential PET-MAD, first guess at the structure, which DFT may not use (9 atoms): 13 s on 4 vCPUs (Intel Xeon).", "Our DFT code, r²SCAN+rVV10 single point, 2 runs (9 atoms, 75 k-points): 9 s and 13 s (spin-polarised) on 4 vCPUs (Intel Xeon).", "Our DFT code, r²SCAN+rVV10 relaxation (9 atoms, 75 k-points, 7 steps): 8 s on 4 vCPUs (AMD EPYC).", "Our DFT code, r²SCAN+rVV10 relaxation (9 atoms, 245 k-points, 2 steps): 6 s on 16 vCPUs (Intel Xeon).", "Our DFT code, r²SCAN+rVV10 single point with band energies, 3 runs (9 atoms, 75 k-points): from 11 s (bands at 15 k-points) to 23 s (bands at 60 k-points) on 4 vCPUs (Intel Xeon), summing to 46 s.", "Our DFT code, r²SCAN+rVV10+SOC single point with band energies, 2 runs (9 atoms, 75 k-points): 10 s (bands at 8 k-points) and 13 s (with a search for the band edges over many further k-points) on 16 vCPUs (Intel Xeon).", "Together these used 14 vCPU-minutes."]}}